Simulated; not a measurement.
{"formula": "Gd3NbO4S3", "space_group": "Pna2_1", "property": "Mössbauer parameters", "of": {"nucleus": "155Gd"}, "method": {"name": "r²SCAN", "program": "dft", "known_error": "In our tests its isomer shifts missed 17 measured ones by 0.02 mm/s on average, of a range of 0.7."}, "notes": ["The parameters are for atoms at rest. Velocities are for the γ ray of 86.5 keV. The coupling is eQVzz, for the ground level's tabulated quadrupole moment Q of +1270 mb (Stone, IAEA, INDC(NDS)-0833, 2021). A site's number counts its element's sites in the structure's order.", "The isomer shift is against a source in SmPd₃, from the density at the nucleus by a straight line that is fitted to the measured shifts of 17 sites. Thirteen of those sites are in closely related silicides, and none is in an oxide. In our tests on three metals, Vzz was 0.4 to 1.6 times the measured one.", "Spin–orbit coupling is left out, which can move the gradients at and beside Gd. In our tests it moved some heavy elements' by next to nothing, and Bi's in Bi₂Se₃ by over half.", "The gradients are those of the magnetic state, whose order, uneven filling of the orbitals or slight distortion can give a site a gradient or an asymmetry that the structure's symmetry forbids.", "The remaining notes are on the crystal's structure and ground state.", "The gap in r²SCAN is typically 20 to 30% too narrow, by our tests.", "r²SCAN can choose the wrong magnetic order, or give one to a crystal that really has none."], "caution": "The crystal's structure or ground state is in some doubt; see the notes after the results.", "values": {"sites": {"Gd1": {"isomer_shift_mm_per_s": 0.58, "quadrupole_coupling_mm_per_s": 5.68, "Vzz_1e21_V_per_m2": 12.9, "asymmetry": 0.67, "Vzz_axis": "at 71° to its shortest bond (to O)"}, "Gd2": {"isomer_shift_mm_per_s": 0.54, "quadrupole_coupling_mm_per_s": 5.56, "Vzz_1e21_V_per_m2": 12.6, "asymmetry": 0.64, "Vzz_axis": "at 68° to its shortest bond (to O)"}, "Gd3": {"isomer_shift_mm_per_s": 0.59, "quadrupole_coupling_mm_per_s": 7.15, "Vzz_1e21_V_per_m2": 16.2, "asymmetry": 0.68, "Vzz_axis": "at 72° to its shortest bond (to O)"}}, "mean_isomer_shift_mm_per_s": 0.57}, "structure": {"cell": {"a": 6.651, "b": 14.26, "c": 7.595}, "sites": [["Gd", "4a", 0.2172, 0.1558, 0], ["Gd", "4a", 0.2237, 0.918, 0.2441], ["Gd", "4a", 0.2267, 0.1644, 0.4892], ["Nb", "4a", 0.1802, 0.9279, 0.756], ["O", "4a", 0.1161, 0.8684, 0.9723], ["O", "4a", 0.1225, 0.887, 0.523], ["O", "4a", 0.1344, 0.0721, 0.2536], ["O", "4a", 0.1426, 0.0621, 0.7382], ["S", "4a", 0.0017, 0.2729, 0.7515], ["S", "4a", 0.0253, 0.4938, 0.4692], ["S", "4a", 0.0481, 0.2972, 0.2364]], "relaxed_in": "r²SCAN", "starting_structure": "a measured one from the Crystallography Open Database"}, "ground_state": {"method": "r²SCAN", "program": "dft", "energy_above_hull_meV_per_atom": 0, "magnetic_order": "antiferromagnetic", "kind_of_order_is_decided_in_this_method": false}, "notes_on_the_results": {"notes": ["No hyperfine field is given, since in our tests at Eu and Gd its contact part was 3 to 8 times the whole measured field.", "The remaining notes are on the crystal's structure and ground state.", "The magnetic order is undecided, since the lowest states are too close to rank with confidence."]}, "run_times": {"this_property": ["r²SCAN single point with electric field gradients (44 atoms, 60 k-points, spin-polarised): 4.4 min on 16 vCPUs (AMD EPYC)."]}}